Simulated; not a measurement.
{"title": "Selective deposition: Mo(CO)₆ [hexacarbonylmolybdenum] on a layer of the inhibitor SiMe₂(NMe₂)₂ [bis(dimethylamino)dimethylsilane] on amorphous Al₂O₃ with 7.2 OH per nm²", "layer": {"each_molecule_binds_by": "SiMe₂(NMe₂)₂ + H* → SiC₄H₁₂N* + C₂H₇N", "molecules_in_the_full_cell": 2, "molecules_per_nm2": 1.8, "note": "The layer is taken as given here, whether or not it would form and last at a process's temperature."}, "notation": "A star marks what is bound to the surface, and an inhibitor's group is written as its formula in square brackets.", "series": [{"series": "Selective deposition: Mo(CO)₆ [hexacarbonylmolybdenum] on a layer of SiMe₂(NMe₂)₂ [bis(dimethylamino)dimethylsilane] on each surface", "what_changes": "the surface"}, {"series": "Selective deposition: each precursor on a layer of SiMe₂(NMe₂)₂ [bis(dimethylamino)dimethylsilane] on amorphous Al₂O₃ with 7.2 OH per nm²", "what_changes": "the precursor"}, {"series": "Selective deposition: Mo(CO)₆ [hexacarbonylmolybdenum] on a layer of each inhibitor on amorphous Al₂O₃ with 7.2 OH per nm²", "what_changes": "the inhibitor"}], "method": {"slab": "The slab was cut from a glass that the learned potential PET-MAD-S 1.6 quenched from the melt, and that r²SCAN+rVV10 relaxed to zero stress. Its lower part is held, and carries three split water molecules. That potential placed the water, and annealed the slab, and r²SCAN+rVV10 then chose among several forms. Learned potentials proposed the layer's packing. For this record DFT relaxed all but the 52 held atoms of the slab's 145 (Al₃₆Si₂C₈H₃₆N₂O₆₁), in a periodic cell of 10.36 by 10.70 Å at 90° (1.11 nm²) that is 32.5 Å high. Those atoms and that height are the full layer's.", "dft": "Plane-wave PAW DFT, with a cutoff of 540 eV (around which the plane waves fade out), the Γ point alone, Gaussian smearing of 0.01 eV and a dipole correction. Each gas is one molecule in a box, at the same cutoff. Structures were converged on r²SCAN+rVV10's own forces, to 0.05 eV/Å, or at worst 0.1, unless a doubt says otherwise, by our optimiser, in which a learned potential only chooses the next point. Each energy is then a single point with a search for lower electronic states, magnetic ones included. The values in HSE06-D3(BJ), optB88-vdW, rev-vdW-DF2 and ωB97M-V are such single points on r²SCAN+rVV10's structures, and not those methods' own minima or saddles.", "search": "The structures were proposed by the potential PET-MAD (PET-MAD-S 1.6, learned from r²SCAN without spin), with D3(BJ) added. For binding, the whole precursor was dropped on the layer from up to 32 starts, and the lowest were briefly annealed with the layer. A reaction's own start counts as bound too, unless the potential's way in to it has a hump that would hinder it. A lower start behind such a hump is noted, or listed as a reaction if it binds by over 1.8 eV. Each search's energies count from the lowest, in DFT, of a few forms of the layer alone, among them any lower one that it had itself made. These reactions were searched, unless a note says otherwise: up to three sorts with the face itself, at the roomiest places that the layer leaves, and the likeliest of a few sorts of attack on the inhibitor. For each, the precursor was lowered into the layer from up to 32 starts, held with its bonds half made, and annealed. The lowest structures were climbed to saddles, or scanned along those bonds. Where the top was low, the precursor was also drawn back out by stages, to look for a higher point on its way in. DFT then converged the best path's top and its products, but didn't follow the path between them. A saddle has a negative curvature in DFT along the reacting bonds, and may have soft unstable motions besides. Where none was reached, the top is a structure that springs held, without the springs' energy, which can lie above or below the true saddle. Where the way in has a top too, the values are for the one whose free energy at 500 K is estimated to be higher, and each rate takes whichever is higher by its own method and temperature. A second learned potential also annealed some of the best structures, and its structure is used where DFT found that clearly lower. A lower pose or path, or another reaction altogether, may exist.", "warnings": "The optimiser's points go through the program's interface for dynamics, which can warn of a trajectory's energy whenever the search jumps to an unrelated structure. A real change of electronic state at a given structure shows against its single point, and is then listed as a doubt.", "states": "All of these are r²SCAN+rVV10's, unless a key names another method. An atom's number is its place in the cell, and a bonded neighbour is any atom within about 1.3 times the sum of the covalent radii, which at a saddle can be a mere contact. Energies count from the surface before the step, with any arriving gas far away. A slab's gap and edges are those of the whole thin slab at its k-points, surface states and underside included, so they aren't the material's own. The dipole is the whole cell's, and is positive where its positive end is on top. The room above a site is the mean distance to the inhibitors' nearest heavy atom from points 1.5, 3 and 4.5 Å above it, each counted up to 6 Å. Positions are those of the precursor and the atoms that hold it, with the vacuum along +z.", "rates": "Rates are by transition-state theory, from each named method's energies on r²SCAN+rVV10's structures, with a value for each temperature. The spread is the range of the methods' logarithms. rev-vdW-DF2 and optB88-vdW are close kin, so their agreement shows little. Gases are ideal, with their translation, rigid rotation, symmetry number and spin. Calculated vibrations are r²SCAN+rVV10's harmonic ones, of the whole molecule and of the surface's light atoms that it engages. A small imaginary one counts as real, and any under 50 cm⁻¹ is raised to that. Estimated vibrations come from a rule of ours, which turns a gas's rigid motions into soft vibrations and is fitted to calculated ones, so their prefactors are only typical ones. On 919 calculated states, most of them outside that fit, it misses the free energy's thermal part by 12% on average (about 13-fold in a rate at 280 °C), and by far more with bulky ligands, so it's shifted to match a like calculated state where there is one. For a bulky precursor that is bonded or reacting on an insulator's layer, that shift instead comes from fits of ours to how tightly its structure is held, made on about 4,000 calculated states. With each face left out in turn, they miss those states' thermal part by 5% on average (about threefold in a rate at 250 °C). They're less sure in the most crowded states, and at a top that is no saddle. Every site is taken to cover 0.2 nm², to match the calculated one, to ignore its neighbours and to trap each molecule that strikes it while it's empty. Desorption follows from that by detailed balance. “At once” marks a constant over kT/h, about 10¹³ s⁻¹, where this theory fails and no spread is given. A reaction's rate is how fast an unreacted site is converted for good, if that were its only reaction. A product can fall back until its by-product leaves, or until a further step uses it up, which is assumed to take a second. Only the time that a site spends unreacted is counted, so a rate can exceed that step's. The rate includes the wait for a molecule, so it can't exceed the collisions, and methods that all reach that limit may still differ on the barrier. Tunnelling, other conformers and a weakly bound molecule's free gliding are left out, so the spread isn't the whole error. These are single steps on an ideal face, and not rates of growth."}, "known_errors": ["This method's transition states missed our check against measurements: r²SCAN+rVV10 put 18 of 19, mostly of small molecules on silicon and metals, lower against the gas than experiments do, and was off by 0.38 eV on average (76% of their mean size, or 3.7 decades in a rate at 250 °C), and rev-vdW-DF2 by 0.30 eV (59%). A second check judged r²SCAN+rVV10's mean errors by pass marks that we fixed beforehand. Its measurements are mostly of small molecules, and its desorptions mostly of weakly bound ones, near 200 K. The 55 free-energy barriers to desorption from metals were 22% off, mostly too high, which passes, but is no better than guessing one value for all (rev-vdW-DF2 was 30% off, mostly too low, and misses). Without Au and Ag r²SCAN+rVV10's error is 32%, which would miss. The 31 on bare oxides and graphite were 18% off, which passes (rev-vdW-DF2 was 29% off, and misses). The 20 prefactors of desorption were 1.5 decades off, mostly too high, which only just passes, but is no better than guessing one value for all. The 16 free-energy barriers to a first reaction on metals were 26% off, mostly too low, which misses (rev-vdW-DF2 was 26% off, mostly too low, and misses). The 14 free-energy barriers to a layer's decomposition on metals were 51% off, mostly too high, which misses, and is no better than guessing one value for all (rev-vdW-DF2 was 50% off, and misses). The worst was four times too high, in a perfect layer that left its fragments no free site, and 3 more layers gave no value. The 10 chances that a precursor reacts at a collision were 4.2 decades off, too high in 8, which misses, and is no better than guessing one value for all (rev-vdW-DF2 was 4.0 decades off, too high in 8, and misses). About half of those references are our estimates from the dose that saturates a face, whereas the calculation is for its best site. The 12 chances that H₂ or CH₄ reacts at a collision with a metal were 1.6 decades off, too high in 12, which passes (rev-vdW-DF2 was 1.0 decades off, too high in 10, and passes). The 43 full layers' densities were 27% off, which misses. On metals the outcome was right for 42 of 43 molecules that react on heating, and 18 of 27 that leave whole, which misses. Another 5 of its slowest cases hadn't ended. No rate was checked for a precursor of Mo, Ru or Hf, on a native oxide, or for any precursor on a layer.", "The layer is one packing in a small periodic cell, on an ideal slab, and a missing molecule repeats in every cell. A real layer has a range of gaps, and boundaries and dirt, and can spread aside to make room. A co-reactant can also change it, as by hydrolysing a silane's remaining ligands. So these numbers don't say whether a real film grows. No barrier in a layer has been checked against a measurement.", "Forty cases on layers were searched again, from another seed and with twice the effort. In r²SCAN+rVV10, 76 bound states moved by 0.06 eV on average (5% of the binding), and three were lower by 0.2 to 0.9 eV. 126 reactions' tops moved by 0.15 eV (13% of their mean distance from the gas's level): 12 were lower by 0.2 to 1.3 eV, and 14 higher by 0.2 to 1.0. So the fastest rate at 250 °C moved over a hundredfold on 17 of 75 faces. Both searches share their potentials and their rules for sites, and can miss the same path.", "Outside the rates, energies are electronic ones, extrapolated to no smearing, with no zero-point, thermal or entropy terms and no spin–orbit coupling. They hold for this slab and coverage, and the slab's size wasn't varied for this case.", "These are calculated steps on ideal slabs, and no forecast of whether or where a film grows, even where the methods agree. A rule that we built on such steps called 22 of 50 published cases of selective deposition rightly (44%), where always saying “no selectivity” gets 25.", "The Al₂O₃ slab isn't in its lowest form. The values here count from the slab as it was prepared, unless they say otherwise."], "doubts": ["This is one patch of 1.1 nm² of one glass, whose sites differ from each other and from other patches'."], "on_the_full_layer": {"the_layer_alone": {"room_above_the_roomiest_site_Å": 3.2, "gap_eV": {"r²SCAN+rVV10": 3.34, "HSE06-D3(BJ)": 4.23}, "band_edges_from_the_vacuum_eV": {"r²SCAN+rVV10": {"highest_filled": -5.26, "lowest_empty": -1.92}, "HSE06-D3(BJ)": {"highest_filled": -5.93, "lowest_empty": -1.69}}, "dipole_e_Å": -0.13}, "binding": {"value": {"quantity": "adsorption energy of the whole precursor, which is negative where it binds", "eV": {"r²SCAN+rVV10": -0.54, "HSE06-D3(BJ)": -0.59, "optB88-vdW": -0.71, "rev-vdW-DF2": -0.43, "ωB97M-V": -0.58}, "agreement": "The slab's 5 methods with dispersion agree on the sign, and span 0.28 eV, or 52% of r²SCAN+rVV10's value."}, "held_by": "no bond or hydrogen bond, going by distances", "shortest_distances_Å": {"its O to the face's H": 2.35}, "height_of_its_Mo_above_the_undisturbed_layer's_highest_heavy_atom_Å": 1.9, "bader_charge_of_the_bound_molecule_e": -0.03}, "reactions": [{"sort": "loss of its CO to the gas", "equation": "Mo(CO)₆ → Mo(CO)₅* + CO", "outcome": "DFT converged a saddle, which in the learned potential leads from the whole precursor to the products. On the way in between the inhibitors, the potential found no hump that lay above both its own top of the reaction and a level 1.1 eV under the gas.", "values": [{"quantity": "energy of the saddle, from the layer and the gas apart", "eV": {"r²SCAN+rVV10": 0.99, "HSE06-D3(BJ)": 0.98, "optB88-vdW": 0.82, "rev-vdW-DF2": 1.19, "ωB97M-V": 0.9}, "agreement": "The slab's 5 methods with dispersion agree on the sign, and span 0.37 eV, or 37% of r²SCAN+rVV10's value."}, {"quantity": "barrier, from the bound precursor to the saddle", "eV": {"r²SCAN+rVV10": 1.53, "HSE06-D3(BJ)": 1.57, "optB88-vdW": 1.53, "rev-vdW-DF2": 1.62, "ωB97M-V": 1.48}, "agreement": "The slab's 5 methods with dispersion span 0.14 eV, or 9% of r²SCAN+rVV10's value."}, {"quantity": "reaction energy with all the products on the surface, from the layer and the gas apart", "eV": {"r²SCAN+rVV10": 0.37, "HSE06-D3(BJ)": 0.33, "optB88-vdW": 0.19, "rev-vdW-DF2": 0.63, "ωB97M-V": 0.17}, "agreement": "The slab's 5 methods with dispersion agree on the sign, and span 0.46 eV, or 124% of r²SCAN+rVV10's value."}, {"quantity": "reaction energy with its last product in the gas, from the layer and the gas apart", "eV": {"r²SCAN+rVV10": 0.61, "HSE06-D3(BJ)": 0.58, "optB88-vdW": 0.51, "rev-vdW-DF2": 0.84, "ωB97M-V": 0.43}, "agreement": "The slab's 5 methods with dispersion agree on the sign, and span 0.41 eV, or 67% of r²SCAN+rVV10's value."}], "states": [{"state": "the reaction's top", "energy_eV": 0.99, "lengths_Å": {"Mo146–O105": 2.69, "Mo146–C149": 2.76}, "height_of_its_Mo_above_the_undisturbed_layer's_highest_heavy_atom_Å": -0.1, "bonded_neighbours_Å": {"O105": "H106 0.96, Al75 1.75", "Mo146": "C155 1.93, C151 2.03, C147 2.04, C153 2.05, C157 2.06", "C149": "O150 1.13"}, "bader_charges_e": {"O105": -1.4, "Mo146": 1.48, "C149": 1.11}, "gap_eV": {"r²SCAN+rVV10": 2.07, "HSE06-D3(BJ)": 3.12}, "dipole_e_Å": -0.52}, {"state": "the products on the surface", "energy_eV": 0.37, "lengths_Å": {"Mo146–O105": 2.28, "Mo146–C149": 5.03}, "height_of_its_Mo_above_the_undisturbed_layer's_highest_heavy_atom_Å": -0.7, "bonded_neighbours_Å": {"O105": "H106 0.96, Al75 1.77, Mo146 2.28", "Mo146": "C155 1.96, C157 2.01, C153 2.03, C151 2.03, C147 2.07, O105 2.28", "C149": "O150 1.13"}, "bader_charges_e": {"O105": -1.4, "Mo146": 1.51, "C149": 1.21}, "gap_eV": {"r²SCAN+rVV10": 2.23, "HSE06-D3(BJ)": 3.28}, "dipole_e_Å": -0.51}, {"state": "the surface without what leaves", "energy_eV": 0.61, "lengths_Å": {"Mo146–O105": 2.28}, "height_of_its_Mo_above_the_undisturbed_layer's_highest_heavy_atom_Å": -0.7, "bonded_neighbours_Å": {"O105": "H106 0.96, Al75 1.77, Mo146 2.28", "Mo146": "C155 1.96, C157 2.01, C153 2.03, C151 2.03, C147 2.06, O105 2.28"}, "bader_charges_e": {"O105": -1.4, "Mo146": 1.51}, "gap_eV": {"r²SCAN+rVV10": 2.2, "HSE06-D3(BJ)": 3.25}, "dipole_e_Å": -0.52}], "positions_Å": {"the reaction's top": "Al75 9.13 2.50 15.91; O105 10.14 2.81 17.31; H106 10.47 3.71 17.31; Mo146 11.65 1.98 19.37; C147 11.05 2.34 21.29; O148 10.79 2.44 22.40; C149 10.25 4.33 19.67; O150 9.88 5.08 20.44; C151 10.45 0.35 19.31; O152 9.93 -0.68 19.30; C153 13.17 3.34 19.54; O154 14.12 3.95 19.74; C155 12.97 0.87 20.25; O156 13.78 0.28 20.82; C157 12.22 1.36 17.49; O158 12.44 0.93 16.45"}}, {"sort": "an attack at a lone pair of the inhibitor's N", "equation": "[C₄H₁₂NSi]* + Mo(CO)₆ → [C₄H₁₂NSi]Mo(CO)₅* + CO", "outcome": "DFT converged a saddle. On the way in between the inhibitors, the potential found no hump that lay above both its own top of the reaction and a level 1.1 eV under the gas.", "doubts": ["Some of these results are doubtful; see the notes after them."], "values": [{"quantity": "energy of the saddle, from the layer and the gas apart", "eV": {"r²SCAN+rVV10": 1.35, "HSE06-D3(BJ)": 1.37, "optB88-vdW": 1.2, "rev-vdW-DF2": 1.41, "ωB97M-V": 1.34}, "agreement": "The slab's 5 methods with dispersion agree on the sign, and span 0.21 eV, or 16% of r²SCAN+rVV10's value."}, {"quantity": "barrier, from the bound precursor to the saddle", "eV": {"r²SCAN+rVV10": 1.89, "HSE06-D3(BJ)": 1.95, "optB88-vdW": 1.91, "rev-vdW-DF2": 1.84, "ωB97M-V": 1.92}, "agreement": "The slab's 5 methods with dispersion span 0.11 eV, or 6% of r²SCAN+rVV10's value."}, {"quantity": "reaction energy with all the products on the surface, from the layer and the gas apart", "eV": {"r²SCAN+rVV10": 0.42, "HSE06-D3(BJ)": 0.36, "optB88-vdW": 0.23, "rev-vdW-DF2": 0.5, "ωB97M-V": 0.2}, "agreement": "The slab's 5 methods with dispersion agree on the sign, and span 0.30 eV, or 71% of r²SCAN+rVV10's value."}, {"quantity": "reaction energy with its last product in the gas, from the layer and the gas apart", "eV": {"r²SCAN+rVV10": 0.6, "HSE06-D3(BJ)": 0.56, "optB88-vdW": 0.49, "rev-vdW-DF2": 0.67, "ωB97M-V": 0.4}, "agreement": "The slab's 5 methods with dispersion agree on the sign, and span 0.27 eV, or 45% of r²SCAN+rVV10's value."}], "states": [{"state": "the reaction's top", "energy_eV": 1.35, "lengths_Å": {"Mo146–N120": 3.02, "Mo146–C147": 2.82}, "height_of_its_Mo_above_the_undisturbed_layer's_highest_heavy_atom_Å": 2.3, "bonded_neighbours_Å": {"N120": "C121 1.47, C119 1.47, Si110 1.79", "Mo146": "C149 1.93, C157 2.03, C151 2.04, C153 2.04, C155 2.06", "C147": "O148 1.13"}, "bader_charges_e": {"N120": -1.42, "Mo146": 1.44, "C147": 1.1}, "gap_eV": {"r²SCAN+rVV10": 2.51, "HSE06-D3(BJ)": 3.21}, "dipole_e_Å": -0.77}, {"state": "the products on the surface", "energy_eV": 0.42, "lengths_Å": {"Mo146–N120": 2.41, "Mo146–C147": 5.23}, "height_of_its_Mo_above_the_undisturbed_layer's_highest_heavy_atom_Å": 1.9, "bonded_neighbours_Å": {"N120": "C121 1.48, C119 1.48, Si110 1.81, Mo146 2.41", "Mo146": "C149 1.97, C151 2.03, C157 2.03, C155 2.05, C153 2.05, N120 2.41", "C147": "O148 1.13"}, "bader_charges_e": {"N120": -1.43, "Mo146": 1.45, "C147": 1.22}, "gap_eV": {"r²SCAN+rVV10": 2.83, "HSE06-D3(BJ)": 3.41}, "dipole_e_Å": -1.02}, {"state": "the surface without what leaves", "energy_eV": 0.6, "lengths_Å": {"Mo146–N120": 2.41}, "height_of_its_Mo_above_the_undisturbed_layer's_highest_heavy_atom_Å": 1.9, "bonded_neighbours_Å": {"N120": "C121 1.48, C119 1.48, Si110 1.81, Mo146 2.41", "Mo146": "C149 1.97, C151 2.03, C157 2.03, C155 2.05, C153 2.05, N120 2.41"}, "bader_charges_e": {"N120": -1.43, "Mo146": 1.45}, "gap_eV": {"r²SCAN+rVV10": 2.83, "HSE06-D3(BJ)": 3.42}, "dipole_e_Å": -1.02}], "notes_on_the_results": {"doubts": ["Its saddle wasn't followed down to the reactants and the products."]}}], "rates": {"celsius": [150, 250, 350], "gas_pressure_Pa": 10, "log10_collisions_with_a_site_per_second": [4.2, 4.2, 4.1], "the_whole_molecule": {"vibrations": "estimated", "entropy_of_adsorption_J_per_mol_K_at_250_C_and_1_bar": -162, "desorption": {"log10_prefactor_per_second_at_250_C": 16.4, "arrhenius_activation_energy_eV_at_250_C": {"r²SCAN+rVV10": 0.42, "optB88-vdW": 0.6, "HSE06-D3(BJ)": 0.47, "ωB97M-V": 0.47}, "log10_rate_constant_per_second": {"r²SCAN+rVV10": [11.4, 12.3, 13.0], "rev-vdW-DF2": [12.6, "at once", "at once"], "optB88-vdW": [9.3, 10.7, 11.6], "HSE06-D3(BJ)": [10.7, 11.8, 12.6], "ωB97M-V": [10.8, 11.9, 12.6], "spread": [3.3, null, null]}}, "log10_share_of_sites_taken_if_it_did_not_react": {"r²SCAN+rVV10": [-7.2, -8.2, -8.9], "rev-vdW-DF2": [-8.4, -9.2, -9.7], "optB88-vdW": [-5.1, -6.5, -7.5], "HSE06-D3(BJ)": [-6.5, -7.7, -8.5], "ωB97M-V": [-6.6, -7.8, -8.5], "spread": [3.3, 2.7, 2.2]}}, "reactions": [{"equation": "Mo(CO)₆ → Mo(CO)₅* + CO", "vibrations": "calculated and estimated", "over_its_transition_state_from_the_bound_molecule": {"log10_prefactor_per_second_at_250_C": 11.6, "arrhenius_activation_energy_eV_at_250_C": {"r²SCAN+rVV10": 1.51, "rev-vdW-DF2": 1.6, "optB88-vdW": 1.51, "HSE06-D3(BJ)": 1.55, "ωB97M-V": 1.46}, "log10_rate_constant_per_second": {"r²SCAN+rVV10": [-6.3, -2.9, -0.6], "rev-vdW-DF2": [-7.4, -3.8, -1.3], "optB88-vdW": [-6.4, -3.0, -0.6], "HSE06-D3(BJ)": [-6.8, -3.3, -0.9], "ωB97M-V": [-5.8, -2.5, -0.2], "spread": [1.6, 1.3, 1.1]}}, "log10_reverse_rate_constant_per_second": {"r²SCAN+rVV10": [4.8, 6.2, 7.1], "rev-vdW-DF2": [5.5, 6.7, 7.6], "optB88-vdW": [4.7, 6.1, 7.1], "HSE06-D3(BJ)": [4.5, 5.9, 6.9], "ωB97M-V": [3.5, 5.1, 6.2], "spread": [2.0, 1.6, 1.4]}, "desorption_of_its_by_product": {"log10_rate_constant_per_second": {"r²SCAN+rVV10": [12.9, "at once", "at once"], "rev-vdW-DF2": ["at once", "at once", "at once"], "optB88-vdW": [12.0, 12.6, 12.9], "HSE06-D3(BJ)": [12.8, "at once", "at once"], "ωB97M-V": [12.7, "at once", "at once"]}}, "log10_chance_that_a_colliding_molecule_reacts_before_it_leaves": {"r²SCAN+rVV10": [-17.7, -15.2, -13.5], "rev-vdW-DF2": [-20.0, -17.1, -15.1], "optB88-vdW": [-15.7, -13.6, -12.2], "HSE06-D3(BJ)": [-17.6, -15.2, -13.5], "ωB97M-V": [-16.6, -14.4, -12.8], "spread": [4.3, 3.5, 2.9]}, "log10_rate_per_site_per_second_if_it_were_the_only_reaction": {"r²SCAN+rVV10": [-13.5, -11.1, -9.4], "rev-vdW-DF2": [-15.8, -13.0, -11.0], "optB88-vdW": [-11.5, -9.5, -8.1], "HSE06-D3(BJ)": [-13.4, -11.0, -9.4], "ωB97M-V": [-12.4, -10.2, -8.7], "spread": [4.3, 3.5, 2.9]}}, {"equation": "[C₄H₁₂NSi]* + Mo(CO)₆ → [C₄H₁₂NSi]Mo(CO)₅* + CO, where the inhibitor's group is in square brackets", "vibrations": "estimated", "over_its_transition_state_from_the_bound_molecule": {"log10_prefactor_per_second_at_250_C": 12.4, "log10_rate_constant_per_second": {"r²SCAN+rVV10": [-10.0, -5.7, -2.8], "rev-vdW-DF2": [-9.4, -5.3, -2.4], "optB88-vdW": [-10.3, -5.9, -3.0], "HSE06-D3(BJ)": [-10.7, -6.3, -3.3], "ωB97M-V": [-10.3, -6.0, -3.0], "spread": [1.3, 1.0, 0.9]}}, "log10_rate_per_site_per_second_if_it_were_the_only_reaction": {"r²SCAN+rVV10": [-17.1, -13.9, -11.7], "rev-vdW-DF2": [-17.8, -14.5, -12.1], "optB88-vdW": [-15.3, -12.5, -10.5], "HSE06-D3(BJ)": [-17.3, -14.0, -11.8], "ωB97M-V": [-16.9, -13.7, -11.5], "spread": [2.5, 2.0, 1.6]}}]}}, "on_the_layer_with_one_molecule_missing": {"the_layer_alone": {"room_above_the_roomiest_site_Å": 4.9, "gap_eV": {"r²SCAN+rVV10": 3.9, "HSE06-D3(BJ)": 4.78}, "band_edges_from_the_vacuum_eV": {"r²SCAN+rVV10": {"highest_filled": -5.75, "lowest_empty": -1.85}, "HSE06-D3(BJ)": {"highest_filled": -6.41, "lowest_empty": -1.63}}, "dipole_e_Å": -0.07}, "binding": {"value": {"quantity": "adsorption energy of the whole precursor, which is negative where it binds", "eV": {"r²SCAN+rVV10": -0.79, "HSE06-D3(BJ)": -0.86, "optB88-vdW": -0.93, "rev-vdW-DF2": -0.63, "ωB97M-V": -0.84}, "agreement": "The slab's 5 methods with dispersion agree on the sign, and span 0.30 eV, or 38% of r²SCAN+rVV10's value."}, "held_by": "hydrogen bonding of its O to the face's H", "shortest_distances_Å": {"its O to the face's H": 2.24}, "height_of_its_Mo_above_the_undisturbed_layer's_highest_heavy_atom_Å": 0.3, "bader_charge_of_the_bound_molecule_e": -0.04}, "reactions": [{"sort": "loss of its CO to the gas", "equation": "Mo(CO)₆ → Mo(CO)₅* + CO", "outcome": "DFT converged a saddle. On the way in between the inhibitors, the potential found no hump that lay above both its own top of the reaction and a level 1.1 eV under the gas.", "doubts": ["Some of these results are doubtful; see the notes after them."], "values": [{"quantity": "energy of the saddle, from the layer and the gas apart", "eV": {"r²SCAN+rVV10": 0.28, "HSE06-D3(BJ)": 0.29, "optB88-vdW": 0.16, "rev-vdW-DF2": 0.48, "ωB97M-V": 0.31}, "agreement": "The slab's 5 methods with dispersion agree on the sign, and span 0.32 eV, or 114% of r²SCAN+rVV10's value."}, {"quantity": "barrier, from the bound precursor to the saddle", "eV": {"r²SCAN+rVV10": 1.07, "HSE06-D3(BJ)": 1.15, "optB88-vdW": 1.09, "rev-vdW-DF2": 1.12, "ωB97M-V": 1.15}, "agreement": "The slab's 5 methods with dispersion span 0.08 eV, or 7% of r²SCAN+rVV10's value."}, {"quantity": "reaction energy with all the products on the surface, from the layer and the gas apart", "eV": {"r²SCAN+rVV10": -0.41, "HSE06-D3(BJ)": -0.48, "optB88-vdW": -0.5, "rev-vdW-DF2": -0.15, "ωB97M-V": -0.52}, "agreement": "The slab's 5 methods with dispersion agree on the sign, and span 0.37 eV, or 90% of r²SCAN+rVV10's value."}, {"quantity": "reaction energy with its last product in the gas, from the layer and the gas apart", "eV": {"r²SCAN+rVV10": -0.17, "HSE06-D3(BJ)": -0.23, "optB88-vdW": -0.22, "rev-vdW-DF2": 0.06, "ωB97M-V": -0.29}, "agreement": "The slab's 5 methods with dispersion disagree on the sign, and span 0.35 eV, or 206% of r²SCAN+rVV10's value."}], "states": [{"state": "the reaction's top", "energy_eV": 0.28, "lengths_Å": {"Mo129–O106": 2.66, "Mo129–C130": 2.62}, "height_of_its_Mo_above_the_undisturbed_layer's_highest_heavy_atom_Å": -0.2, "other_changes_among_the_surface's_own_bonds": "O69–H108 formed, and O79–H108 parted", "bonded_neighbours_Å": {"O106": "H107 0.96, Al75 1.76", "Mo129": "C140 1.94, C138 2.00, C134 2.03, C132 2.08, C136 2.09, C130 2.62", "C130": "O131 1.14, Mo129 2.62"}, "bader_charges_e": {"O106": -1.39, "Mo129": 1.5, "C130": 1.08}, "gap_eV": {"r²SCAN+rVV10": 2.46, "HSE06-D3(BJ)": 3.17}, "dipole_e_Å": -0.43}, {"state": "the products on the surface", "energy_eV": -0.41, "lengths_Å": {"Mo129–O106": 2.28, "Mo129–C130": 3.93}, "height_of_its_Mo_above_the_undisturbed_layer's_highest_heavy_atom_Å": -0.5, "other_changes_among_the_surface's_own_bonds": "O69–H108 formed, and O79–H108 parted", "bonded_neighbours_Å": {"O106": "H107 0.96, Al75 1.78, Mo129 2.28", "Mo129": "C140 1.97, C138 1.97, C134 2.04, C136 2.06, C132 2.09, O106 2.28", "C130": "O131 1.13"}, "bader_charges_e": {"O106": -1.4, "Mo129": 1.52, "C130": 1.19}, "gap_eV": {"r²SCAN+rVV10": 2.7, "HSE06-D3(BJ)": 3.44}, "dipole_e_Å": -0.5}, {"state": "the surface without what leaves", "energy_eV": -0.17, "lengths_Å": {"Mo129–O106": 2.28}, "height_of_its_Mo_above_the_undisturbed_layer's_highest_heavy_atom_Å": -0.5, "other_changes_among_the_surface's_own_bonds": "O69–H108 formed, and O79–H108 parted", "bonded_neighbours_Å": {"O106": "H107 0.96, Al75 1.78, Mo129 2.28", "Mo129": "C140 1.97, C138 1.98, C134 2.04, C136 2.06, C132 2.08, O106 2.28"}, "bader_charges_e": {"O106": -1.38, "Mo129": 1.51}, "gap_eV": {"r²SCAN+rVV10": 2.69, "HSE06-D3(BJ)": 3.42}, "dipole_e_Å": -0.51}], "positions_Å": {"the reaction's top": "Al75 9.22 2.50 15.72; Al89 7.64 5.64 15.19; O106 10.09 2.60 17.25; H107 10.31 1.77 17.68; Mo129 9.38 4.16 19.28; C130 8.65 1.65 19.37; O131 7.81 0.94 19.67; C132 10.94 3.56 20.52; O133 11.80 3.29 21.22; C134 8.01 3.80 20.73; O135 7.25 3.76 21.58; C136 10.83 4.99 18.01; O137 11.62 5.58 17.44; C138 7.92 4.86 18.10; O139 7.09 5.37 17.46; C140 9.39 5.91 20.11; O141 9.38 6.97 20.58"}, "notes_on_the_results": {"doubts": ["Its saddle wasn't followed down to the reactants and the products."]}}, {"sort": "an attack at a lone pair of the inhibitor's N", "equation": "[C₄H₁₂NSi]* + Mo(CO)₆ → [C₄H₁₂NSi]Mo(CO)₅* + CO", "outcome": "DFT converged a saddle, which in the learned potential leads from the whole precursor to the products. On the way in between the inhibitors, the potential found no hump that lay above both its own top of the reaction and a level 1.1 eV under the gas.", "values": [{"quantity": "energy of the saddle, from the layer and the gas apart", "eV": {"r²SCAN+rVV10": 0.81, "HSE06-D3(BJ)": 0.82, "optB88-vdW": 0.66, "rev-vdW-DF2": 0.99, "ωB97M-V": 0.75}, "agreement": "The slab's 5 methods with dispersion agree on the sign, and span 0.33 eV, or 41% of r²SCAN+rVV10's value."}, {"quantity": "barrier, from the bound precursor to the saddle", "eV": {"r²SCAN+rVV10": 1.6, "HSE06-D3(BJ)": 1.69, "optB88-vdW": 1.58, "rev-vdW-DF2": 1.62, "ωB97M-V": 1.59}, "agreement": "The slab's 5 methods with dispersion span 0.11 eV, or 7% of r²SCAN+rVV10's value."}, {"quantity": "reaction energy with all the products on the surface, from the layer and the gas apart", "eV": {"r²SCAN+rVV10": 0.17, "HSE06-D3(BJ)": 0.15, "optB88-vdW": 0.06, "rev-vdW-DF2": 0.38, "ωB97M-V": -0.03}, "agreement": "The slab's 5 methods with dispersion lie on both sides of zero, and span 0.41 eV, or 241% of r²SCAN+rVV10's value."}, {"quantity": "reaction energy with its last product in the gas, from the layer and the gas apart", "eV": {"r²SCAN+rVV10": 0.25, "HSE06-D3(BJ)": 0.24, "optB88-vdW": 0.16, "rev-vdW-DF2": 0.44, "ωB97M-V": 0.05}, "agreement": "The slab's 5 methods with dispersion agree on the sign, and span 0.39 eV, or 156% of r²SCAN+rVV10's value."}], "states": [{"state": "the reaction's top", "energy_eV": 0.81, "lengths_Å": {"Mo129–N121": 3.0, "Mo129–C130": 2.8}, "height_of_its_Mo_above_the_undisturbed_layer's_highest_heavy_atom_Å": -0.4, "bonded_neighbours_Å": {"N121": "C122 1.46, C120 1.47, Si111 1.79", "Mo129": "C132 1.92, C136 2.03, C138 2.05, C134 2.05, C140 2.06", "C130": "O131 1.13"}, "bader_charges_e": {"N121": -1.43, "Mo129": 1.46, "C130": 1.11}, "gap_eV": {"r²SCAN+rVV10": 2.49, "HSE06-D3(BJ)": 3.22}, "dipole_e_Å": -0.2}, {"state": "the products on the surface", "energy_eV": 0.17, "lengths_Å": {"Mo129–N121": 2.41, "Mo129–C130": 4.57}, "height_of_its_Mo_above_the_undisturbed_layer's_highest_heavy_atom_Å": -0.6, "bonded_neighbours_Å": {"N121": "C122 1.48, C120 1.48, Si111 1.82, Mo129 2.41", "Mo129": "C132 1.96, C136 2.01, C138 2.04, C140 2.04, C134 2.06, N121 2.41", "C130": "O131 1.13"}, "bader_charges_e": {"N121": -1.43, "Mo129": 1.47, "C130": 1.21}, "gap_eV": {"r²SCAN+rVV10": 3.05, "HSE06-D3(BJ)": 3.77}, "dipole_e_Å": -0.16}, {"state": "the surface without what leaves", "energy_eV": 0.25, "lengths_Å": {"Mo129–N121": 2.41}, "height_of_its_Mo_above_the_undisturbed_layer's_highest_heavy_atom_Å": -0.6, "bonded_neighbours_Å": {"N121": "C122 1.48, C120 1.48, Si111 1.82, Mo129 2.41", "Mo129": "C132 1.96, C136 2.01, C140 2.04, C138 2.04, C134 2.07, N121 2.41"}, "bader_charges_e": {"N121": -1.43, "Mo129": 1.47}, "gap_eV": {"r²SCAN+rVV10": 3.07, "HSE06-D3(BJ)": 3.79}, "dipole_e_Å": -0.17}]}], "rates": {"celsius": [150, 250, 350], "gas_pressure_Pa": 10, "log10_collisions_with_a_site_per_second": [4.2, 4.2, 4.1], "the_whole_molecule": {"vibrations": "estimated", "entropy_of_adsorption_J_per_mol_K_at_250_C_and_1_bar": -162, "desorption": {"log10_prefactor_per_second_at_250_C": 16.4, "arrhenius_activation_energy_eV_at_250_C": {"r²SCAN+rVV10": 0.68, "rev-vdW-DF2": 0.52, "optB88-vdW": 0.81, "HSE06-D3(BJ)": 0.75, "ωB97M-V": 0.72}, "log10_rate_constant_per_second": {"r²SCAN+rVV10": [8.4, 9.9, 10.9], "rev-vdW-DF2": [10.2, 11.4, 12.2], "optB88-vdW": [6.7, 8.6, 9.8], "HSE06-D3(BJ)": [7.4, 9.2, 10.3], "ωB97M-V": [7.8, 9.5, 10.6], "spread": [3.5, 2.8, 2.4]}}, "log10_share_of_sites_taken_if_it_did_not_react": {"r²SCAN+rVV10": [-4.2, -5.8, -6.8], "rev-vdW-DF2": [-6.0, -7.2, -8.1], "optB88-vdW": [-2.5, -4.4, -5.7], "HSE06-D3(BJ)": [-3.2, -5.0, -6.2], "ωB97M-V": [-3.6, -5.3, -6.4], "spread": [3.5, 2.8, 2.4]}}, "reactions": [{"equation": "Mo(CO)₆ → Mo(CO)₅* + CO", "vibrations": "calculated and estimated", "over_its_transition_state_from_the_bound_molecule": {"log10_prefactor_per_second_at_250_C": 12.1, "arrhenius_activation_energy_eV_at_250_C": {"r²SCAN+rVV10": 1.06, "rev-vdW-DF2": 1.11, "optB88-vdW": 1.08, "HSE06-D3(BJ)": 1.14, "ωB97M-V": 1.14}, "log10_rate_constant_per_second": {"r²SCAN+rVV10": [-0.6, 1.8, 3.5], "rev-vdW-DF2": [-1.1, 1.4, 3.1], "optB88-vdW": [-0.8, 1.7, 3.4], "HSE06-D3(BJ)": [-1.5, 1.1, 2.8], "ωB97M-V": [-1.5, 1.1, 2.9], "spread": [0.9, 0.7, 0.7]}}, "log10_reverse_rate_constant_per_second": {"r²SCAN+rVV10": [3.9, 5.4, 6.5], "rev-vdW-DF2": [4.6, 6.0, 7.0], "optB88-vdW": [4.2, 5.7, 6.7], "HSE06-D3(BJ)": [3.0, 4.7, 5.9], "ωB97M-V": [2.2, 4.1, 5.4], "spread": [2.4, 1.9, 1.6]}, "desorption_of_its_by_product": {"log10_rate_constant_per_second": {"r²SCAN+rVV10": ["at once", "at once", "at once"], "rev-vdW-DF2": ["at once", "at once", "at once"], "optB88-vdW": [12.8, "at once", "at once"], "HSE06-D3(BJ)": ["at once", "at once", "at once"], "ωB97M-V": ["at once", "at once", "at once"]}}, "log10_chance_that_a_colliding_molecule_reacts_before_it_leaves": {"r²SCAN+rVV10": [-8.9, -8.1, -7.5], "rev-vdW-DF2": [-11.3, -10.0, -9.1], "optB88-vdW": [-7.5, -6.9, -6.5], "HSE06-D3(BJ)": [-9.0, -8.1, -7.5], "ωB97M-V": [-9.3, -8.3, -7.7], "spread": [3.8, 3.1, 2.6]}, "log10_rate_per_site_per_second_if_it_were_the_only_reaction": {"r²SCAN+rVV10": [-4.7, -3.9, -3.3], "rev-vdW-DF2": [-7.1, -5.9, -5.0], "optB88-vdW": [-3.3, -2.8, -2.4], "HSE06-D3(BJ)": [-4.8, -4.0, -3.4], "ωB97M-V": [-5.1, -4.2, -3.6], "spread": [3.8, 3.1, 2.6]}}, {"equation": "[C₄H₁₂NSi]* + Mo(CO)₆ → [C₄H₁₂NSi]Mo(CO)₅* + CO, where the inhibitor's group is in square brackets", "vibrations": "estimated", "over_its_transition_state_from_the_bound_molecule": {"log10_prefactor_per_second_at_250_C": 11.9, "log10_rate_constant_per_second": {"r²SCAN+rVV10": [-7.0, -3.4, -0.9], "rev-vdW-DF2": [-7.3, -3.6, -1.1], "optB88-vdW": [-6.8, -3.2, -0.8], "HSE06-D3(BJ)": [-8.0, -4.2, -1.6], "ωB97M-V": [-6.9, -3.3, -0.8], "spread": [1.2, 1.0, 0.8]}}, "log10_rate_per_site_per_second_if_it_were_the_only_reaction": {"r²SCAN+rVV10": [-11.1, -9.1, -7.7], "rev-vdW-DF2": [-13.3, -10.9, -9.2], "optB88-vdW": [-9.3, -7.6, -6.5], "HSE06-D3(BJ)": [-11.2, -9.2, -7.8], "ωB97M-V": [-10.5, -8.6, -7.3], "spread": [4.0, 3.3, 2.7]}}]}}, "run_times": ["annealing of the layer with the learned potential PET-MAD and D3(BJ), 2 runs (128 to 145 atoms): 451 to 628 s each on 16 vCPUs (AMD EPYC, Intel Xeon).", "search for the precursor's poses on the layer with the learned potential PET-MAD and D3(BJ), 2 runs (141 to 158 atoms): 525 to 737 s each on 16 vCPUs (AMD EPYC, Intel Xeon).", "search for the precursor's reaction in the layer with the learned potential PET-MAD and D3(BJ), 4 runs (141 to 158 atoms): 1,756 to 4,948 s each on 16 vCPUs (AMD EPYC, Intel Xeon).", "r²SCAN+rVV10 relaxation of a molecule in the DFT code, with the learned potential PET-MAD choosing the steps, 2 runs (2 to 13 atoms): 14 to 85 s each on 8 vCPUs (AMD EPYC).", "r²SCAN+rVV10 single point of a molecule in the DFT code, with a search for lower electronic states, 2 runs (2 to 13 atoms): 18 to 46 s each on 8 vCPUs (AMD EPYC).", "r²SCAN+rVV10 relaxation, with the learned potential PET-MAD choosing the steps, 20 runs (128 to 158 atoms): 29 to 201 s each on 16 vCPUs (AMD EPYC, Intel Xeon).", "anneals by molecular dynamics, and relaxations with a learned potential, and not DFT, 6 runs (141 to 158 atoms): 41 to 168 s each on one shared H100.", "r²SCAN+rVV10 single point, with a search for lower electronic states, 16 runs (128 to 158 atoms): 67 to 221 s each on 16 vCPUs (AMD EPYC, Intel Xeon).", "r²SCAN+rVV10 search for a saddle in the DFT code, with the learned potential PET-MAD choosing the steps, 4 runs (141 to 158 atoms): 179 to 922 s each on 16 vCPUs (AMD EPYC, Intel Xeon).", "rev-vdW-DF2 single point, with a search for lower electronic states, 2 runs (128 to 145 atoms): 35 to 54 s each on 16 vCPUs (AMD EPYC).", "optB88-vdW single point, with a search for lower electronic states, 2 runs (128 to 145 atoms): 49 to 72 s each on 16 vCPUs (AMD EPYC, Intel Xeon).", "HSE06-D3(BJ) single point, with a search for lower electronic states (145 atoms): 19 s on one H200.", "ωB97M-V single point, with a search for lower electronic states, 2 runs (128 to 145 atoms): 25 to 27 s each on one H200.", "rev-vdW-DF2 single point of a molecule in the DFT code, with a search for lower electronic states, 2 runs (2 to 13 atoms): 12 to 25 s each on 8 vCPUs (AMD EPYC).", "optB88-vdW single point of a molecule in the DFT code, with a search for lower electronic states, 2 runs (2 to 13 atoms): 10 to 25 s each on 8 vCPUs (AMD EPYC).", "HSE06-D3(BJ) single point of a molecule in the DFT code, with a search for lower electronic states (13 atoms): 9 s on one H200.", "ωB97M-V single point of a molecule in the DFT code, with a search for lower electronic states (13 atoms): 17 s on one H200.", "HSE06-D3(BJ) single point of a molecule in the DFT code, with a search for lower electronic states (2 atoms): 11 s on 8 vCPUs (AMD EPYC).", "ωB97M-V single point of a molecule in the DFT code, with a search for lower electronic states (2 atoms): 28 s on 8 vCPUs (AMD EPYC).", "rev-vdW-DF2 single points on 7 structures in the DFT code, with a search for lower electronic states, 2 runs (141 to 158 atoms): 415 to 478 s each on 16 vCPUs (AMD EPYC).", "optB88-vdW single points on 7 structures in the DFT code, with a search for lower electronic states, 2 runs (141 to 158 atoms): 267 to 445 s each on 16 vCPUs (AMD EPYC).", "HSE06-D3(BJ) single points on 7 structures in the DFT code, with a search for lower electronic states, 2 runs (141 to 158 atoms): 97 to 101 s each on one H200.", "ωB97M-V single points on 7 structures in the DFT code, with a search for lower electronic states (158 atoms): 255 s on one H100.", "r²SCAN+rVV10 force constants by finite differences in the DFT code, 5 runs (128 to 158 atoms): 80 to 1,079 s each on 16 vCPUs (AMD EPYC, Intel Xeon).", "r²SCAN+rVV10 force constants by finite differences in the DFT code (13 atoms): 432 s on 8 vCPUs (AMD EPYC).", "HSE06-D3(BJ) single point, with a search for lower electronic states (128 atoms): 20 s on one H100.", "ωB97M-V single points on 7 structures in the DFT code, with a search for lower electronic states (141 atoms): 205 s on one H200."]}